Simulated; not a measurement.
{"formula": "MgTiRhPt", "space_group": "F-43m", "property": "relaxed structure and formation energy", "method": {"name": "r²SCAN", "program": "dft", "known_error": "On alloys and other crystals with few anions or none in our tests, it missed measured formation enthalpies by 0.05 eV per atom and volumes by 1.5% on average. Its competing phases and elements may have used any of our builds. Put on one zero, their energies agreed within 0.13 meV per atom in nine of ten, but about one magnetic run in fifty ended in another state."}, "notes": ["A learned potential took the relaxation's first steps, and DFT finished it. No distortion of lower symmetry was looked for, except any that an order of spins or orbitals brings, so the crystal may be unstable against one.", "The values with spin–orbit coupling rest on a further run, with no atom moved. All the others leave it out.", "The hull is built from a list of measured and predicted phases of these elements, in the same method. Most of those were relaxed by a learned potential and then loosely by DFT, which in a few left the potential's cell as it was.", "In our tests the cohesive energies of 22 transition metals missed by 0.4 eV per atom on average, and a compound carries its elements' errors in proportion.", "The states at the Fermi level are averaged over about 0.1 eV.", "The formation energy is relative to hcp Mg, ω-Ti (lower in r²SCAN than its usual form), fcc Rh and fcc Pt.", "Our list of phases has no other structure of this formula, so none was compared."], "values": {"formation_energy_eV_per_atom": -0.86, "energy_above_hull_meV_per_atom": 44, "cohesive_energy_eV_per_atom": 5.24, "band_gap_eV": 0.0, "states_at_fermi_level_per_eV_per_atom": 0.74, "unenhanced_sommerfeld_coefficient_mJ_per_K2_per_mol_of_atoms": 1.75, "density_g_per_cm3": 10.23, "volume_Å3_per_atom": 15.03, "magnetic_order": "none", "list_of_orders": [{"order": "parallel spins", "energy_meV_per_magnetic_atom": -1.1}, {"order": "no moments", "energy_meV_per_magnetic_atom": 0}], "formation_energy_with_spin_orbit_eV_per_atom": -0.851, "band_gap_with_spin_orbit_eV": 0.0, "states_at_fermi_level_with_spin_orbit_per_eV_per_atom": 0.77, "dimensions_of_bonding": 3, "is_polar": false, "nearest_neighbours_Å": {"Mg–Pt": 2.69, "Mg–Rh": 2.69, "Ti–Rh": 2.69}, "neighbours": {"Mg": "4 Rh at 2.69 Å, 4 Pt at 2.69 Å and 6 Ti at 3.11 Å", "Ti": "4 Rh at 2.69 Å, 4 Pt at 2.69 Å and 6 Mg at 3.11 Å", "Rh": "4 Ti at 2.69 Å, 4 Mg at 2.69 Å and 6 Pt at 3.11 Å", "Pt": "4 Mg at 2.69 Å, 4 Ti at 2.69 Å and 6 Rh at 3.11 Å"}, "lowest_mixture_of_other_formulas": [{"formula": "MgTiPt2", "space_group": "P4/mmm", "share_of_atoms": 0.5, "formation_energy_eV_per_atom": -0.97, "structure_is_from": "Alexandria"}, {"formula": "MgTiRh2", "space_group": "P4/mmm", "share_of_atoms": 0.5, "formation_energy_eV_per_atom": -0.838, "structure_is_from": "OQMD"}], "energy_above_that_mixture_meV_per_atom": 44}, "structure": {"cell": {"a": 6.218}, "sites": [["Mg", "4a", 0, 0, 0], ["Ti", "4b", 0.5, 0.5, 0.5], ["Rh", "4c", 0.25, 0.25, 0.25], ["Pt", "4d", 0.75, 0.75, 0.75]], "relaxed_in": "r²SCAN", "before_relaxation": {"source": "a calculated one from the Alexandria database", "space_group": "F-43m", "cell": {"a": 6.263}, "sites": [["Mg", "4a", 0, 0, 0], ["Ti", "4b", 0.5, 0.5, 0.5], ["Rh", "4c", 0.25, 0.25, 0.25], ["Pt", "4d", 0.75, 0.75, 0.75]]}}, "notes_on_the_results": {"notes": ["This is the lowest state found from seven collinear starts. The list's distances and energies, per Ti or Rh atom, are from rougher runs with fewer k-points, on the structure relaxed from parallel spins. With the two compared states relaxed and with the full k-points, the lowest of them loses its moments."]}, "run_times": {"relaxation_and_ground_state": ["The learned potential PET-MAD, first guess at the structure, which DFT may not use (4 atoms): 10 s on 4 vCPUs (Intel Xeon).", "r²SCAN single point, 12 runs: from 5 s (4 atoms, 6×6×6 k-mesh, spin-polarised) to 20 s (8 atoms, 256 k-points, spin-polarised, light settings) on 4 vCPUs (AMD EPYC), summing to 2.0 min.", "r²SCAN relaxation, 2 runs (4 atoms, 4 steps): 7 s (9×9×9 k-mesh) and 18 s (15×15×15 k-mesh) on 4 vCPUs (AMD EPYC).", "r²SCAN relaxation, 4 runs (4 atoms, 15×15×15 k-mesh, spin-polarised, 4 steps): 11 to 15 s each on 16 vCPUs (AMD EPYC), summing to 52 s.", "r²SCAN single point with band energies (4 atoms, 9×9×9 k-mesh, bands at 132 k-points): 12 s on 4 vCPUs (AMD EPYC).", "r²SCAN single point with density of states (4 atoms, 13×13×13 k-mesh): 9 s on 4 vCPUs (AMD EPYC).", "r²SCAN+SOC single point with density of states (4 atoms, 13×13×13 k-mesh): 8 s on 16 vCPUs (AMD EPYC).", "Together these used 28 vCPU-minutes."]}}